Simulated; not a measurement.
{"defect": "a dangling bond on Si, backed by two Si and one O", "passivant": "H", "place": "0.4 Å into the Si from interface 4, the lower (001) face of Si under SiO₂", "stack": "La-doped HfO₂/SiO₂ on Si(001)", "series": ["one dangling bond's passivants (at H117, a dangling bond on Si, backed by two Si and one O) in a stack of La-doped HfO₂/SiO₂ on Si(001), by the passivant", "H on the dangling bonds in a stack of La-doped HfO₂/SiO₂ on Si(001)"], "model": "The clean cell has 287 atoms and is 10.9 × 10.9 Å in the plane. It repeats 16 Å of Si, 6 Å of amorphous SiO₂, 11 Å of amorphous HfO₂ and 6 Å of amorphous SiO₂, with no vacuum. The cell is a periodic stack of 16 Å of Si(001), at its own r²SCAN lattice in the plane, and 11 Å of amorphous HfO₂, of about 9.0 g/cm³, with 6 Å of amorphous SiO₂ between them on each side. Two La atoms (1.7×10¹⁴ cm⁻²) lie at each interface of the SiO₂ with the HfO₂, as a dipole layer. The channel's two faces have 24 Si–O and 4 Si–H bonds, and 2 Si–Si between their own atoms. The film has just enough oxygen to close every shell. The learned potentials NEP89 and PET-MAD melted the film and cooled it over about 160 ps, with restraints that kept the faces' chosen bonds, the layers and a small dipole, and kept it from crystallising. It was chosen from several such quenches for a clean gap and a weak field in the channel, in r²SCAN. r²SCAN made and undid 24 defects in it, to let it settle, and relaxed its atoms and its period. A real interface has many local structures, and this is only one model.", "method": "Plane-wave PAW DFT in our DFT code, with waves that fade out about a cutoff of 510 eV and end at 561, the one k-point (¼, ¼, ¼) and 0.01 eV of Gaussian smearing. The meta-GGA r²SCAN and the screened hybrid HSE06 each relaxed all the atoms, at a fixed lattice. The learned potential PET-MAD, which knows no charge, relaxed 10 starts of the bare defect and 12 with the passivant, and proposed their forms. Rough neutral single points, and then the relaxed states' orbitals, suggested which charges could be stable with the Fermi level between about -1.6 and 2.7 eV on HSE06's scale below. No charge past ±4 was tried, nor past ±2 in a cell that differs from the clean one only by an O atom or an added H. r²SCAN relaxed the likeliest forms, and any that were built by rule, with the charge +1, 0 or −1 when bare and 0 with the passivant. In each charge that the passivated one held, it also relaxed any new form among the lowest two that another learned potential found from those forms and 32 or more distortions. HSE06 relaxed the lowest of them, and further starts. Each charge's lowest state was then solved again with a free spin and a search for lower electronic states. A charge counts only if it stays at the defect, and its periodic images are removed by this study's own solution of Komsa and Pasquarello's model for layered dielectrics. The single points are only of the charges that HSE06 holds. So small a cell can't show a shallow level. A layer's band edges are calculated apart, in the same functional on a k-mesh, and lined up by the potential at its inner atoms. They are the bulk material's, and lack a thin layer's confinement, though a monolayer's are those of the lone sheet. A crystal's have r²SCAN's shift from spin–orbit coupling, which nothing else has, and a glass's lie in the tails of its bands. No energy has vibrations or temperature.", "known_errors": "Against 10 measured activation energies of H₂'s reaction with dangling bonds and of the H's loss, with zero-point terms, HSE06 was 0.35 eV off on average (16% of their size). That missed our marks, but beat predicting no change between like cases. The others' mean misses were: HISS 0.36 eV (17%), r²SCAN 0.39 eV (18%). At the Si and Ge of a channel, its barriers counted from H₂ in the gas were on average 0.33 eV too low (21%), and its energies to free an H atom 0.48 eV too high (18%). Some of the measured barriers count from H₂ dissolved in the oxide, which could move that first error by 0.1 eV (6%) either way. Those are all in Si, SiGe, SiC or SiO₂, and no other material's, passivant's or step's energy was checked. r²SCAN's anharmonic X–H stretches were on average 2.6% from 12 measured ones, some of them on free surfaces. That failed our check, as it did no better between like cases than predicting no change. Against 10 measured levels of dangling bonds at Si and SiC under SiO₂, HSE06 was 0.58 eV off on average (28% of the gap). That failed our check, as it did no better between like cases than predicting no change. On Si its +1/0 levels were on average 0.31 eV too low (28%), and its 0/−1 levels 0.13 eV too high (12%). On SiC those of a C adatom over a second-layer C, which may not be the measured centre, were 2.01 eV too high (62%). Against 46 measured levels of main-group defects in bulk crystals, placed in the middle of such stacks' channels, HSE06 gave a value for 43, and was 0.13 eV off on average (7% of the gap). That missed our marks, but beat predicting no change between like cases. Against 24 measured levels of transition metals placed likewise, HSE06 was 0.18 eV off on average (13% of the gap). That passed our check. Against 9 measured levels in insulators, which are less surely assigned, HSE06 gave a value for 7, and was 0.54 eV off on average (8% of the insulator's calculated gap), mostly too low. That missed our marks, but beat predicting no change between like cases. Against 36 measured valence offsets at insulators, HSE06 was 0.73 eV off on average (36% of their size), mostly too low. That missed our marks, but beat predicting no change between like cases. HSE06's isotropic hyperfine couplings were a median of 22% from 9 measured ones. That missed our marks, but beat predicting no change between like cases. A 4×4 k-mesh moved r²SCAN's formation energies of seven defects by up to 0.03 eV (about 1%) in a stack on Si that is 12 Å wide, and a Si vacancy's by 0.18 eV (about 5%) in one of 11 Å. The search for forms had one round unless the method says two, and it can miss a lower one, above all in a glass. After one round, a harder search put some charge over 0.1 eV lower in r²SCAN in 18 of 70 random defects, by 0.55 eV on average (19% of those formation energies) and up to 1.3. After two, a third round did so in 8 of 50 others, by 0.47 eV on average (23% of those formation energies) and up to 1.0. A state with fewer than two unpaired electrons had our DFT code's light search for lower electronic states, and its standard one lowered none of 180 such states. In 139 defects, VASP's r²SCAN levels on the same structures differed by 0.02 eV on average (0.8% of the first layer's HSE06 gap). In 73 cases drawn at random, a wider search from another seed found a passivated form over 0.1 eV lower in r²SCAN for 21, by up to 3.44 eV (74% of its binding energy). In 69 cases, VASP's r²SCAN binding energy on the same structures differed by 0.03 eV on average (0.5%).", "notes": ["The passivated site is the clean stack's own, which was built round this H.", "In each charge the search preferred forms in which the passivant stays as a cap on that atom. One with other bonds can be lower.", "The lone interstitial: In HSE06's charge +1 it brings the new bonds Si33–H288 and Si41–H288. In HSE06's charge −1 it brings the new bond Si57–H288.", "Bare: At a level outside the gap of Si, one of the two charges would in time give its carrier to those bands. It stays at the defect here, since this thin cell's gap is wider or its own atoms hold it.", "With the passivant: No other charge was run, as no form had an orbital at the defect that could take one in that range. This cell can't show a shallow level.", "With the passivant: The defect may have further levels in its own layer's wider gap, since a charge whose orbital lies in the bands of Si can't be kept on it here."], "conventions": "Edges, levels and orbitals count from each functional's own valence edge of Si, where that layer comes nearest to the bare defect, though a lone interstitial inside that layer counts from the edge at its own place. A built-in field makes that edge vary with depth, which moves any energy that changes the charge. A binding energy is what it takes to remove the passivant, and a reaction energy is negative where passivation gives energy off. An energy at an edge or at mid-gap has the Fermi level there in Si, and each defect in its lowest held charge. Atoms keep their numbers in the clean stack, added ones follow those, and z runs across the layers. Each near atom is at its periodic image nearest the defect, so a bond may cross the cell's edge. An IAO charge is an atom's charge in our DFT code's intrinsic atomic orbitals.", "band_edges_eV": {"HSE06": {"Si": {"valence": 0.0, "conduction": 1.13}, "amorphous HfO₂": {"valence": -2.75, "conduction": 2.8}, "amorphous SiO₂": {"valence": -3.7, "conduction": 3.78}}, "HISS": {"Si": {"valence": 0.0, "conduction": 1.41}, "amorphous HfO₂": {"valence": -3.14, "conduction": 3.22}, "amorphous SiO₂": {"valence": -4.2, "conduction": 4.35}}, "TASK": {"Si": {"valence": 0.0, "conduction": 1.0}, "amorphous HfO₂": {"valence": -2.48, "conduction": 2.83}, "amorphous SiO₂": {"valence": -3.46, "conduction": 5.03}}, "r²SCAN": {"Si": {"valence": 0.0, "conduction": 0.76}, "amorphous HfO₂": {"valence": -2.26, "conduction": 2.18}, "amorphous SiO₂": {"valence": -3.11, "conduction": 3.26}}, "G₀W₀ from HSE06, in the bulk crystal, on HSE06's scale, with no like correction to the defect's levels": {"known_error": "G₀W₀'s edges aren't shown to be better than the hybrids'. It has no vertex terms or vibrations, its gap of Si is 1.41 eV, or 26% over the 1.12 measured at room temperature, and a start from r²SCAN made seven crystals' gaps 6 to 15% narrower.", "Si": {"valence": -0.55, "conduction": 0.86}}}, "binding_energy_eV": {"against a free H atom": {"with both in charge 0": {"HSE06": 3.65, "HISS": 3.71, "r²SCAN": 3.66}, "at the valence edge": {"HSE06": 3.39, "HISS": 3.34, "r²SCAN": 3.66}, "at mid-gap": {"HSE06": 3.65, "HISS": 3.71, "r²SCAN": 3.66}, "at the conduction edge": {"HSE06": 3.65, "HISS": 3.71, "r²SCAN": 3.66}}, "against interstitial H, as found at one place 6.5 Å into the Si": {"at the valence edge, where HSE06 gives that the charge +1": {"HSE06": 1.96, "r²SCAN": 2.35}, "at mid-gap, where HSE06 gives that the charge +1": {"HSE06": 2.78, "r²SCAN": 2.73}, "at the conduction edge, where HSE06 gives that the charge −1": {"HSE06": 2.62, "r²SCAN": 2.68}}}, "reaction_energy_at_mid-gap_eV": {"exchanging atoms with H₂ molecules": {"HSE06": -1.39, "HISS": -1.45, "r²SCAN": -1.33}}, "effect on the gap of Si": {"bare, it has a deep level in the gap; with the passivant, it is neutral across the gap": ["HSE06", "HISS"], "bare, it is neutral across the gap; with the passivant, it is neutral across the gap": ["r²SCAN"]}, "lowest_held_charges_as_the_Fermi_level_rises_through_that_gap": {"bare": {"HSE06": ["+1", "0"], "HISS": ["+1", "0"], "TASK": ["0", "−1"], "r²SCAN": ["0"]}, "passivated": {"HSE06": ["0"], "HISS": ["0"], "r²SCAN": ["0"]}}, "charge_transition_levels_eV": {"bare": {"+1/0": {"HSE06": 0.26, "HISS": 0.38, "TASK": -0.22, "r²SCAN": -0.01}, "0/−1": {"HSE06": 1.13, "HISS": 1.51, "TASK": 0.81, "r²SCAN": 0.89}}, "passivated": "No deep level was found."}, "agreement_of_the_functionals": {"spread_of_the_binding_energy_at_mid-gap": "0.06 eV, or 2% of HSE06's binding energy", "all_give_the_reaction_with_the_elements_one_sign": true, "all_give_one_effect_on_the_gap": false}, "bare_at_mid-gap_in_HSE06": [{"charge": "0", "net_spin_moment_mu_B": 1, "atoms": [{"atom": "Si7", "bonds_angstrom": {"O110": 1.658, "Si16": 2.361, "Si15": 2.364}, "bond_angles_degrees": [107.3, 109.0, 112.5], "iao_charge": 0.54, "iao_charge_in_the_clean_stack": 0.69}], "largest_move_of_a_host_atom_angstrom": {"within 5 Å": 0.04, "beyond": 0.01}, "hirshfeld_spins": {"Si7": 0.6}, "hyperfine_couplings_MHz": [{"atom": "Si7", "isotope": "Si-29", "isotropic": -483.0, "principal_values": [-613.7, -419.3, -415.9]}, {"atom": "Si15", "isotope": "Si-29", "isotropic": -41.1, "principal_values": [-55.4, -34.9, -32.9]}, {"atom": "O110", "isotope": "O-17", "isotropic": -36.2, "principal_values": [-51.7, -28.9, -28.1]}, {"atom": "Si16", "isotope": "Si-29", "isotropic": -37.3, "principal_values": [-48.5, -32.6, -30.7]}], "localised_orbitals": [{"eV": -0.2, "spin": "up", "filling": 1.0, "share_on_the_near_atoms": 0.47, "largest_shares": {"Si7": 0.22, "Si16": 0.05, "Si15": 0.04}}, {"eV": -0.15, "spin": "up", "filling": 1.0, "share_on_the_near_atoms": 0.48, "largest_shares": {"Si7": 0.21, "Si15": 0.06, "Si16": 0.03, "Si20": 0.03}}], "included_correction_for_periodic_images_eV": 0.0}], "passivated_in_HSE06": [{"charge": "0", "net_spin_moment_mu_B": 0, "atoms": [{"atom": "Si7", "bonds_angstrom": {"H117": 1.485, "O110": 1.656, "Si16": 2.367, "Si15": 2.37}, "bond_angles_degrees": [107.1, 107.2, 109.0, 111.0, 111.0, 111.4], "iao_charge": 0.69, "iao_charge_in_the_clean_stack": 0.69}, {"atom": "H117", "bonds_angstrom": {"Si7": 1.485}, "iao_charge": -0.09, "iao_charge_in_the_clean_stack": -0.09}], "distances_across_the_defect_angstrom": {"Si7–H117": 1.48}, "largest_move_of_a_host_atom_angstrom": {"within 5 Å": 0.0, "beyond": 0.0}, "included_correction_for_periodic_images_eV": 0.0, "near_atoms_angstrom": {"H117": [0.32, 0.26, -0.62], "Si7": [-0.32, -0.26, 0.62], "O110": [-1.43, -1.4, 0.15], "Si16": [1.27, -1.36, 1.99], "Si15": [-1.43, 1.46, 1.81], "Si2": [-2.44, -2.51, 0.81], "O118": [2.52, 2.81, -0.67], "O116": [3.16, -2.17, -0.54], "Si6": [2.5, -2.9, 0.75], "O143": [0.87, 2.73, -2.82], "Si4": [-3.19, 2.61, 0.58], "Si23": [-0.02, 2.73, 3.25], "Si24": [2.7, 0.01, 3.28], "Si20": [-2.66, 0.12, 3.39], "O254": [-1.01, 1.4, -3.96], "O108": [-4.11, 1.32, 0.19], "Si21": [-0.02, -2.81, 3.32], "Si223": [1.72, 3.66, -1.81], "Si12": [-3.97, -1.34, 2.14]}}], "hydrogen's_vibrations_in_r²SCAN": {"charge": "0", "stretches_with_only_that_bond's_atoms_moving_per_cm": [{"bond": "Si7–H117", "length_angstrom": 1.485, "with_H": {"harmonic": 2194, "anharmonic_fundamental": 2124}, "with_D": {"harmonic": 1579, "anharmonic_fundamental": 1542}}], "harmonic_modes_of_its_H_with_all_other_atoms_held_per_cm": [644, 753, 2158], "their_zero_point_energy_eV": {"H": 0.22, "D": 0.156}}, "run_times": ["r²SCAN relaxation in our DFT code, 38 runs (286 to 288 atoms): 161 to 1,382 s each on 16 vCPUs (AMD EPYC, AMD EPYC 9755, AMD EPYC 9R45, Intel Xeon, Intel Xeon 6975P-C).", "search of the defect's forms with the learned potential PET-MAD, 4 runs (286 to 288 atoms): 184 to 572 s each on 16 vCPUs (AMD EPYC).", "r²SCAN single point with a search for lower states in our DFT code, 8 runs (286 to 288 atoms): 214 to 453 s each on 32 vCPUs (AMD EPYC, Intel Xeon).", "r²SCAN rough single points on the proposed forms in our DFT code, 8 runs (286 to 288 atoms): 76 to 404 s each on 16 vCPUs (AMD EPYC, AMD EPYC 9755, Intel Xeon).", "HSE06 relaxation in our DFT code, 6 runs (287 to 288 atoms): 418 to 1,415 s each on 32 vCPUs (AMD EPYC, AMD EPYC 9755, Intel Xeon).", "HSE06 single point with a search for lower states in our DFT code, 4 runs (286 to 287 atoms): 69 to 79 s each on one H200.", "HSE06 relaxation in our DFT code, 3 runs (286 atoms): 23 to 38 s each on one H200.", "HISS single point with a search for lower states in our DFT code, 4 runs (286 to 287 atoms): 90 to 105 s each on one H200.", "TASK single point with a search for lower states in our DFT code, 4 runs (286 to 287 atoms): 188 to 479 s each on 32 vCPUs (AMD EPYC).", "relaxations with a learned potential, and not DFT, 7 runs (287 to 288 atoms): 6 to 12 s each on one shared H100.", "HSE06 single point with a search for lower states in our DFT code, 4 runs (287 to 288 atoms): 1,179 to 7,387 s each on 60 vCPUs (AMD EPYC, Intel Xeon).", "HISS single point with a search for lower states in our DFT code (287 atoms): 2,558 s on 60 vCPUs (Intel Xeon).", "r²SCAN displacements of hydrogen in our DFT code (287 atoms): 717 s on 16 vCPUs (AMD EPYC)."]}